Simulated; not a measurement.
{"series": "recombinative desorption, as the reaction changes (crystal: Si; face: (001)-2×1; cover of the other sites: H; site: two neighbouring top atoms that aren't dimerised; top layers: with its top three layers of Ge)", "what_changes": "the reaction", "about": "These values are gathered from the members' own records, and the series may have further members that aren't given here. A pair of members is compared in the methods that have both. The methods disagree on it if two put it in opposite orders, each by more than any stated margin, and it's otherwise too close to tell if one is within that margin. Signs are counted likewise. A percentage is null where the mean size is within the margin. Agreement between methods doesn't show that they're right.", "quantities": [{"quantity": "the barrier from the lowest earlier minimum on the surface to the saddle, in eV"}, {"quantity": "the largest rise on the whole way from the reactants to the products, any desorption included, in eV"}, {"quantity": "the reaction energy, in eV", "methods_and_checks": ["Plane-wave PAW DFT on slabs in the DFT code, with no zero-point terms. A learned potential proposed the structures, r²SCAN+rVV10 converged them, and any other method is a single point on those. This sort of step missed our check against measurements. Against 6 measured barriers to the desorption of H₂ from Si, Ge and diamond, and of HCl and HBr from Ge, with zero-point terms added and the lowest of our mechanisms for each, r²SCAN+rVV10 was off by 0.33 eV on average (15% of their mean size), and too high in 4. On the same structures the error was 0.34 eV (15%) in HSE06-D3(BJ), 0.43 eV (19%) in rev-vdW-DF2, 0.49 eV (21%) in RPBE. Of 8 differences over 0.3 eV between those cases, r²SCAN+rVV10 had the right sign in 8, and was off by 0.63 eV (39%) on average. Most of the references rest on desorption peaks with an assumed prefactor, and are uncertain by about 15%. The largest misses, on diamond, are each for one mechanism. RPBE has no dispersion term, so can put a state that dispersion binds, as it does a large adsorbed molecule, far too high. The methods' agreement is therefore also counted without it. A value “on a cluster” is a hybrid's on the slab, corrected to the named method on a cluster that is cut from it, and so isn't independent of that hybrid's."], "members": [{"member": "Cl* + H* → HCl(g), with one atom from each of two neighbouring top atoms that aren't dimerised (GeH–Cl and GeH–H)", "r²SCAN+rVV10": 0.5, "HSE06-D3(BJ)": 0.52, "rev-vdW-DF2": 0.44, "RPBE": 0.02, "ωB97M-V on a cluster": 0.54}, {"member": "H* + H* → H₂(g), with one atom from each of two neighbouring top atoms that aren't dimerised (GeH–H and GeH–H)", "r²SCAN+rVV10": -0.06, "HSE06-D3(BJ)": -0.02, "rev-vdW-DF2": -0.14, "RPBE": -0.36, "ωB97M-V on a cluster": 0.02}], "agreement": {"margin": 0.03, "all methods but RPBE and ωB97M-V on a cluster": {"on_each_member's_sign": {"agree": 1, "disagree": 0, "too_close_to_tell": 1}, "on_each_pair's_order": {"agree": 1, "disagree": 0}}, "all methods": {"on_each_member's_sign": {"agree": 0, "disagree": 0, "too_close_to_tell": 2}, "on_each_pair's_order": {"agree": 1, "disagree": 0}}, "HSE06-D3(BJ) against r²SCAN+rVV10": {"on_each_member's_sign": {"agree": 1, "disagree": 0, "too_close_to_tell": 1}, "on_each_pair's_order": {"agree": 1, "disagree": 0}, "mean_difference": 0.03, "mean_absolute_difference_as_percent_of_the_mean_size": 10.7, "mean_absolute_difference_in_changes_between_members_as_percent_of_their_mean_size": 3.6}, "rev-vdW-DF2 against r²SCAN+rVV10": {"on_each_member's_sign": {"agree": 2, "disagree": 0}, "on_each_pair's_order": {"agree": 1, "disagree": 0}, "mean_difference": -0.07, "mean_absolute_difference_as_percent_of_the_mean_size": 25.0, "mean_absolute_difference_in_changes_between_members_as_percent_of_their_mean_size": 3.6}, "RPBE against r²SCAN+rVV10": {"on_each_member's_sign": {"agree": 1, "disagree": 0, "too_close_to_tell": 1}, "on_each_pair's_order": {"agree": 1, "disagree": 0}, "mean_difference": -0.39, "mean_absolute_difference_as_percent_of_the_mean_size": 139.3, "mean_absolute_difference_in_changes_between_members_as_percent_of_their_mean_size": 32.1}, "ωB97M-V on a cluster against r²SCAN+rVV10": {"on_each_member's_sign": {"agree": 1, "disagree": 0, "too_close_to_tell": 1}, "on_each_pair's_order": {"agree": 1, "disagree": 0}, "mean_difference": 0.06, "mean_absolute_difference_as_percent_of_the_mean_size": 21.4, "mean_absolute_difference_in_changes_between_members_as_percent_of_their_mean_size": 7.1}}}]}